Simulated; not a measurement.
{"formula": "KAg2CuSe2", "space_group": "C2/m", "property": "refractive index and optical absorption", "method": {"name": "r²SCAN by independent particles, moved to HSE06's gap, without excitons, local fields, phonons or spin–orbit coupling", "program": "dft", "known_error": "In our tests on 54 crystals with direct gaps over 1.2 eV, it missed the refractive index measured below the gap by 3% on average, while Abbe numbers were about a quarter too high, and absorption near the edge was often only half the measured."}, "notes": ["The onsets share the error of HSE06's gap. In our tests on 80 compounds of Cu or Ag, HSE06 missed the measured gap by 0.35 eV on average, and was usually too narrow.", "The remaining notes are on the crystal's structure and ground state.", "r²SCAN puts Cu's and Ag's filled d levels too high, so such a compound's gap is typically 0.6 to 1.1 eV too narrow, and can close."], "caution": "Some of these results are doubtful; see the notes after them.", "structure": {"cell": {"a": 16.014, "b": 4.215, "c": 8.691, "beta": 111.72}, "sites": [["K", "4i", 0.1287, 0, 0.05], ["Ag", "4i", 0.0648, 0, 0.4255], ["Ag", "4i", 0.3136, 0, 0.571], ["Cu", "4i", 0.3856, 0, 0.3285], ["Se", "4i", 0.2011, 0, 0.7236], ["Se", "4i", 0.4924, 0, 0.7711]], "relaxed_in": "r²SCAN", "starting_structure": "a calculated one, made by putting other elements into a structure from the Materials Project or the Crystallography Open Database and relaxing it with the learned potential PET-OMat"}, "values": {"refractive_index_at_long_wavelengths": 2.88, "electronic_permittivity": 8.29, "refractive_index_at_589_nm": 2.84, "refractive_index_at_589_nm_by_polarisation": {"at 6° from a": 2.71, "along b": 2.79, "nearly perpendicular to the ab plane": 3.0}, "birefringence_at_long_wavelengths": 0.462, "birefringence_at_589_nm": 0.292, "abbe_number": null, "onset_of_direct_absorption_at_1_per_μm_eV": 0.75, "onset_above_band_gap_eV": 0.11, "onset_of_direct_absorption_at_10_per_μm_eV": 2.81, "direct_absorption_at_589_nm_per_μm": 6.3, "efficiency_of_an_ideal_solar_cell_0.5_μm_thick_by_direct_absorption_percent": 19.5}, "ground_state": {"method": "r²SCAN", "program": "dft", "energy_above_hull_meV_per_atom": 27, "magnetic_order": "none"}, "notes_on_the_results": {"notes": ["Every transition is moved up by 0.59 eV, which makes the least direct gap 0.75 eV, as in HSE06. The band gap in HSE06 is 0.65 eV, and without phonons nothing is absorbed between the two.", "The transition across r²SCAN's least direct gap, at Γ, is allowed: its Kane energy 2|p|²/m is 1.03 eV, as a mean over polarisations.", "Some polarisation reaches 1 per μm at 0.75 eV, and at 1.48 eV all of them do, a spread of 0.73 eV. The first polarisation lies along b and the last perpendicular to the ab plane, 90° apart.", "Up to 8 eV, the mean ε₂, smoothed by 0.1 eV, has peaks of 2.9 at 1.0 eV, 7.8 at 3.9 eV and 7.9 at 5.7 eV.", "Light of 589 nm lies above the direct gap, so the index there is the real part of a complex one, which we haven't tested and which can change fast with the wavelength. The mean index rises by 0.1779 from 656 to 486 nm, for an Abbe number of 10.3, which doesn't count, since the crystal absorbs at or near those wavelengths.", "Sunlight (AM1.5G) offers 61.1 mA/cm² above the band gap of 0.65 eV, of which a film 500 nm thick on a mirror, with no reflection at its front, absorbs 56.8 by direct transitions. With only the radiative loss of a perfect absorber with that gap, a film's efficiency would be 19.5%. That is as uncertain as the absorption near the edge.", "The shift exceeds the gap that it corrects, so the strength of the absorption near the edge is uncertain."]}, "run_times": {"this_property": ["HSE06 single point with band energies, 2 runs (12 atoms, 60 k-points): 37 s (bands at 2 k-points) and 56 s (bands at 5 k-points) on 16 vCPUs (Intel Xeon).", "HSE06 single point (12 atoms, 60 k-points): 54 s on 16 vCPUs (Intel Xeon).", "r²SCAN single point with independent-particle optics (12 atoms, 225 k-points, 150 bands, k·p interpolation between the k-points): 65 s on 16 vCPUs (Intel Xeon).", "r²SCAN single point with independent-particle optics (12 atoms, 225 k-points, 1 k-point for the optics, 16 empty bands): 27 s on 16 vCPUs (Intel Xeon).", "Together these used 64 vCPU-minutes."]}}